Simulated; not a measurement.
{"formula": "LaAgOS", "space_group": "Pcca", "property": "spin–orbit splittings at the band edges", "method": {"name": "r²SCAN with spin–orbit coupling", "program": "dft", "known_error": "In our tests on 11 semiconductors with no atom heavier than tellurium, r²SCAN's split-off energies were typically 5% under the measured ones (in Carrier and Wei, arXiv:cond-mat/0403409), while its gaps are usually too narrow, and its spin splittings have had only one test against measurement (Sakano et al., arXiv:1205.3005)."}, "notes": ["The bands, and so the gap, were made self-consistent with spin–orbit coupling, with no atom moved.", "The crystal has an inversion, which with time reversal keeps every level twofold, so no band's spins are split.", "Coordinates of k are in the reciprocal axes of the conventional cell.", "The remaining notes are on the crystal's structure and ground state.", "r²SCAN puts Cu's and Ag's filled d levels too high, so such a compound's gap is typically 0.6 to 1.1 eV too narrow, and can close."], "structure": {"cell": {"a": 5.706, "b": 9.423, "c": 5.753}, "sites": [["Ag", "4d", 0.25, 0, 0.141], ["La", "4c", 0, 0.3684, 0.25], ["O", "4e", 0.25, 0.5, 0.0009], ["S", "4c", 0, 0.7978, 0.25]], "relaxed_in": "r²SCAN", "starting_structure": "a calculated one from the Open Quantum Materials Database"}, "values": {"r²SCAN_gap_without_the_coupling_eV": 2.74, "r²SCAN_gap_with_the_coupling_eV": 2.73, "valence_top_at": "zone-boundary point k = (0, 0.5, 0)", "conduction_bottom_at": "near k = (0.27, 0, 0)", "valence_spin_splitting_meV": 0, "valence_spin_splitting_coefficient_α_eV_Å": 0, "conduction_spin_splitting_meV": 0, "conduction_spin_splitting_coefficient_α_eV_Å": 0}, "ground_state": {"method": "r²SCAN", "program": "dft", "energy_above_hull_meV_per_atom": 0, "magnetic_order": "none"}, "notes_on_the_results": {"notes": ["Without the coupling, neither edge is a threefold level that lies clear of the other bands, so no split-off energy is given.", "The remaining notes are on the crystal's structure and ground state.", "The crystal's relaxation began in space group P2_1 with 16 atoms in the primitive cell, and ended within 0.03 Å of the higher symmetry of space group Pcca."]}, "run_times": {"this_property": ["r²SCAN+SOC single point with band energies (16 atoms, 36 k-points, with a search for the band edges over many further k-points): 22 s on 16 vCPUs (AMD EPYC)."]}}